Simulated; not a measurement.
{"formula": "BaP4Te2", "space_group": "Pnma", "property": "point defect", "of": {"defect": "C on P's site", "site": ["P", "8d", 0.0651, 0.0063, 0.4619]}, "method": {"name": "HSE06 supercell at one k-point, with the atoms held where r²SCAN+rVV10 left them after a search in PBEsol, and corrected for its size", "program": "VASP 6.6.1, with our DFT code for the band gap and the permittivities, and pydefect 0.10.1 for the correction"}, "notes": ["Charges from +3 to −1 were calculated, in a supercell of 56 atoms whose images lie 9.6 Å apart. There, at one mean-value k-point, away from Γ, VASP relaxed 19 defect structures with PBEsol, and then, with r²SCAN+rVV10, the best at each charge that the defect held. A relaxation stops, often at its first step in the second functional, once it is predicted to gain under 4 meV more in the first or 8 meV in the second, and that gain is counted. One that runs out of steps may have up to 50 meV left. The size correction (after Kumagai and Oba) uses a static permittivity of 12.2 to 19.5 by axis. Of three sites it is on the one that is lowest at a charge of −1, by 0.32 and 0.47 eV in PBEsol. Its other charges were started only there, and on another site its levels may differ.", "Only the nearest neighbours are listed, so longer bonds may be left out.", "The remaining notes are on the crystal's structure and ground state.", "The gap in r²SCAN+rVV10 is typically 20 to 30% too narrow, by our tests."], "caution": "Some of these results are doubtful; see the notes after them.", "values": {"host_band_gap_eV": 1.7, "stable_charges": [3, 1, 0, -1], "transition_levels": [{"charges": "+3/+1", "above_valence_band_eV": 0.2, "below_conduction_band_eV": 1.5}, {"charges": "+1/0", "above_valence_band_eV": 0.24, "below_conduction_band_eV": 1.47}, {"charges": "0/-1", "above_valence_band_eV": 0.54, "below_conduction_band_eV": 1.17}]}, "structure": {"cell": {"a": 16.564, "b": 6.498, "c": 7.095}, "sites": [["Ba", "4c", 0.1621, 0.25, 0.1003], ["P", "4c", 0.0967, 0.25, 0.6659], ["P", "4c", 0.3785, 0.25, 0.1206], ["P", "8d", 0.0651, 0.0063, 0.4619], ["Te", "4c", 0.2473, 0.25, 0.5952], ["Te", "4c", 0.4373, 0.25, 0.4404]], "relaxed_in": "r²SCAN+rVV10", "starting_structure": "a measured one from the Crystallography Open Database"}, "ground_state": {"method": "r²SCAN+rVV10", "program": "our DFT code", "energy_above_hull_meV_per_atom": 0, "magnetic_order": "none"}, "notes_on_the_results": {"notes": ["VASP then ran HSE06 on five of the defect's structures and on the perfect cell, with the atoms held. Those are the states that were stable in r²SCAN or might become so, and the hybrid hasn't tested any other charge. The valence-band top is the perfect cell's highest level, moved by r²SCAN's step from its k-point to the true top, and the gap of 1.7 eV is HSE06's by our DFT code. These values leave out spin–orbit coupling, which narrows the ground state's gap by 0.04 eV.", "As the Fermi level rises through the gap, the defect's charge goes from +3 to +1, then 0, then −1. (+3/+1) lies 0.20 eV above the valence-band top and 1.50 eV below the conduction-band bottom. It takes more than one electron at once (negative U), and there the charge +2 lies 0.35 eV higher. (+1/0) lies 0.24 eV above the valence-band top and 1.47 eV below the conduction-band bottom. (0/−1) lies 0.54 eV above the valence-band top and 1.17 eV below the conduction-band bottom.", "Counting from the valence-band top, the study from r²SCAN+rVV10's energies, in the same gap, has (+3/+1) at 0.18 eV; (+1/0) at 0.27 eV; (0/−1) at 0.54 eV.", "At a charge of −1, it has 3 P at 1.80 to 1.83 Å, where P had 3 P at 2.22 Å, and lies 0.4 Å off the site. At a charge of 0, with one unpaired electron and 45% of the atoms' spin on one C, it has 3 P at 1.79 to 1.82 Å, where P had 3 P at 2.22 Å, and lies 0.6 Å off the site. At a charge of +1, it has 3 P at 1.74 to 1.84 Å, where P had 3 P at 2.22 Å, and lies 0.7 Å off the site. At a charge of +3, it has 3 P at 1.72 to 1.83 Å, where P had 3 P at 2.22 Å, and lies 0.7 Å off the site, and one Te atom has moved 1.3 Å away from the defect's site.", "That near the valence-band top, and at so high a charge, (+3/+1) may not lie in the gap at all, given the error of the correction for the cell's size."], "on_the_method": {"known_error": "Only two deep acceptors' levels were checked, which were 0.06 and 0.13 eV deeper than measured."}}, "run_times": {"this_property": ["Our DFT code, r²SCAN single point (28 atoms, 18 k-points): 19 s on 4 vCPUs (AMD EPYC).", "Our DFT code, r²SCAN single point (28 atoms, 60 k-points): 16 s on 16 vCPUs (AMD EPYC).", "Our DFT code, r²SCAN single point with band energies, 3 runs (28 atoms, 18 k-points): from 12 s (bands at 11 k-points) to 20 s (bands at 37 k-points) on 16 vCPUs, summing to 47 s.", "Our DFT code, HSE06 single point with band energies (28 atoms, 18 k-points, bands at 3 k-points): 4.2 min on 32 vCPUs (Intel Xeon).", "Our DFT code, r²SCAN single point with band energies (28 atoms, 24 k-points, bands at 4 k-points): 15 s on 16 vCPUs (Intel Xeon).", "Our DFT code, r²SCAN DFPT Γ-point phonons, permittivity and Born charges with their ground state (28 atoms, 32 k-points, further k-points of its own for the field's response): 5.5 min on 16 vCPUs (Intel Xeon).", "pydefect, finite-size charge corrections, 25 runs: 2 to 3 s each on 4 vCPUs (AMD EPYC), summing to 69 s.", "Its runs, timed or not, include those on the perfect crystal, and the semilocal search for the defect's structures."]}}